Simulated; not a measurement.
{"formula": "Ti3Mn4Ge4", "space_group": "Immm", "property": "orbital make-up of the electronic states", "method": {"name": "r²SCAN, with Löwdin's projections of the states", "program": "our DFT code", "known_error": "In our tests on 61 crystals, our DFT code and VASP agreed within 0.05 eV on a centre and 1 point on a share nine times in ten, but another choice of orbitals often changes a share by 10 to 60% of itself, and typically moves a centre by 0.1 eV, or by 0.3 for an early metal's d and 0.7 for a metal's p."}, "notes": ["Our DFT code projects the states on free atoms' orbitals, made orthogonal by Löwdin's method, and our own script averages over energy, so counts and shares are approximate.", "A shell's centre is the mean energy of the middle 80% of its filled states, over all its element's atoms, and its marks are the means around their 10% and 90% points. Its count includes its share of the bonds, so a formally empty shell has one too.", "Energies are from the Fermi level, and states are counted down to −12 eV, or −17 for Ti 3d, Ge 4s and Ge 4p. A shell may have gaps between its marks, so its centre is a mean and needn't be a level. Weight in a distant band can pull a mark far out, and the centre too.", "Densities of states are of both spins, and are converged to about 5%, except beside narrow peaks and in dips. Those at the Fermi level are averaged over about 0.1 eV, so beside a steep edge they take in its tail.", "The rest of the states lies in shells that aren't named, such as most elements' outer s, or in no orbital, as between the atoms. Most metals' empty p shells aren't projected on, so their neighbours' counts and shares take in part of that weight.", "The remaining notes are on the crystal's structure and ground state.", "r²SCAN can give a metal moments that are too large, or that the real one lacks, and can choose the wrong order."], "caution": "The crystal's structure or ground state is in some doubt; see the notes after the results.", "structure": {"cell": {"a": 3.646, "b": 6.996, "c": 13.075}, "sites": [["Ti", "2a", 0, 0, 0], ["Ti", "4j", 0.5, 0, 0.3809], ["Mn", "8l", 0, 0.3, 0.3259], ["Ge", "4h", 0, 0.1948, 0.5], ["Ge", "4i", 0, 0, 0.2266]], "relaxed_in": "r²SCAN", "starting_structure": "a calculated one from the Alexandria database"}, "values": {"filled_shells": {"Ti 3d": {"electrons_per_atom": 2.9, "centre_eV": -1.78, "lower_mark_eV": -5.0, "upper_mark_eV": -0.4}, "Mn 3d": {"electrons_per_atom": 5.8, "centre_eV": -2.52, "lower_mark_eV": -4.4, "upper_mark_eV": -0.8}, "Ge 4s": {"electrons_per_atom": 1.4, "centre_eV": -9.53, "lower_mark_eV": -10.9, "upper_mark_eV": -5.8}, "Ge 4p": {"electrons_per_atom": 3.3, "centre_eV": -3.58, "lower_mark_eV": -5.8, "upper_mark_eV": -1.3}}, "states_at_the_fermi_level_per_eV_per_atom": 0.54, "mean_states_per_eV_per_atom_in_ranges_from_the_fermi_level": {"−1.5 to 0 eV": 0.74, "−0.3 to 0 eV": 0.44, "0 to 0.3 eV": 0.66, "0 to 1.5 eV": 0.86}, "shares_at_the_fermi_level_percent": {"Mn 3d": 43, "Ti 3d": 39, "Ge 4p": 13, "Ge 4s": 1, "the rest": 5}, "states_at_the_fermi_level_per_eV_per_atom_of_its_element": {"Ti 3d": 0.77, "Mn 3d": 0.64, "Ge 4s": 0.01, "Ge 4p": 0.19}}, "ground_state": {"method": "r²SCAN", "program": "our DFT code", "energy_above_hull_meV_per_atom": 128, "magnetic_order": "ferrimagnetic", "kind_of_order_is_decided_in_this_method": false}, "notes_on_the_results": {"notes": ["Within 1.5 eV of the Fermi level the density of states, per eV and atom and averaged over about 0.1 eV, is highest (1.20) at +1.35 eV. Within 1.5 eV of the Fermi level it is lowest (0.45) at −0.15 eV.", "The remaining notes are on the crystal's structure and ground state.", "The magnetic order is undecided, since the lowest states are too close to rank with confidence."]}, "run_times": {"this_property": ["Our DFT code, r²SCAN single point with density of states (11 atoms, 10×10×10 k-mesh, 19×19×19 k-mesh for the density of states, spin-polarised): 4.7 min on 16 vCPUs (Intel Xeon)."]}}